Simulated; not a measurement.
{"reaction": "[Ti(OH)₄(H₂O)₂] + NH₂OH ⇌ [Ti(NH₂O)(OH)₃(H₂O)] + 2 H₂O", "what": "Exchange of hydroxide, oxide or water for NH₂OH, to give Ti(IV) with 1 × hydroxylamine, at a net charge of 0", "ligand": {"name": "hydroxylamine", "as_a_neutral_molecule": "NH₂OH", "SMILES_without_its_movable_protons,_and_with_its_donors_numbered": "[NH2:1][O-:2]"}, "about": "An equilibrium in water at 25 °C and infinite dilution, of the sort that decides what wet etches, cleans and polishes dissolve and keep in solution. A complex here has one central atom, and is given in its lowest form found, with whatever number of bound waters that has. Ions and ligands are crossed to fill series, so many of these species would really precipitate, polymerise or react further, or form too slowly to be seen, and none of that is considered.", "series": ["Exchange of hydroxide, oxide or water for NH₂OH, to give M(IV) with 1 × hydroxylamine, at a net charge of 0", "Exchange of hydroxide, oxide or water for L, with a charge of 0, to give Ti(IV) with 1 × L, at a net charge of 0", "Exchange of hydroxide, oxide or water for NH₂OH, to give Ti(IV) with n × hydroxylamine, at a net charge of 0", "Exchange of hydroxide, oxide or water for NH₂OH, to give Ti(IV) with 1 × hydroxylamine, at a net charge of q"], "method": {"solvent": "There are two models of the water, both inside a continuum. The fuller one gives each solute 12 explicit outer waters, beyond any that are bound to its centre. The other has no outer waters. The continuum has no hydrogen bonds, and hydrates small or highly charged ions too weakly, so without outer waters a reaction that neutralises charge is often too favourable by many powers of ten.", "structures": "The learned potential OrbMol-v2, with a cheap continuum and corrections from DFT, searched the number of bound waters, the donors, the protons' places, the shape and the conformation. The lowest forms were then relaxed in B3LYP-D4 by PySCF, in C-PCM water with SMD's radii, with def2-SVP on H to F, def2-TZVP on heavier atoms (less the main groups' f functions), and diffuse functions on N, chalcogens and halogens. They were ranked by their free energy in ωB97M-V, the main method, less 8 kJ/mol for each bound water, which is our estimate of its gain from outer waters. The lowest was given outer waters, as were any close second and any likely form with one or two more bound waters, which may last only among outer ones. The lowest of those was then taken, by that method and the potential's vibrations, or by DFT's own where those were in doubt. It's used in every method. The model with no outer waters uses the form from which that cluster was begun, which needn't be its own lowest. Except under its clusters, a species is described below as it is with no outer waters.", "outer_waters": "The learned potential searched about 250 arrangements of the outer waters on that form, and B3LYP-D4 relaxed the whole of the likeliest cluster in which the solute keeps its protons and ligands. Its vibrations are from one-sided differences of DFT's forces, less the potential's estimate of their anharmonic error. A solute X has the chemical potential of X(H₂O)₁₂, less that of (H₂O)₁₂ at a twelfth of the liquid's concentration. One minimum so stands for the liquid's many arrangements. Bound waters may come off as it relaxes, which leaves more than 12 outer ones, and those further ones are subtracted at water's own chemical potential. The solute's conformation isn't searched again among the waters, so it may keep an inner hydrogen bond that they would really open. A free ligand, or an ion with only water's ligands, usually has the mean of two or three independent searches. Any CCSD(T) value with outer waters is ωB97M-V's, plus what CCSD(T) changes in the reaction without them, in which each proton is for this counted as H₃O⁺ less H₂O. There is none if a species has another form among the waters.", "free_energies": "All methods share the terms for nuclear motion: a rigid rotor with B3LYP-D4's unscaled harmonic vibrations, from differences of its forces, with Grimme's free-rotor entropy for modes under about 100 cm⁻¹. Small imaginary wavenumbers, which waters' nearly free turns often give, count as real. The terms include the spin's multiplicity and the symmetry number, which for a complex and its clusters is that of its donors on the nearest ideal polyhedron, halved if it's chiral and its ligand isn't. A linear complex has the whole molecule's, if that is larger. Other forms, conformers and orbital degeneracy aren't counted. Solutes are at 1 mol/L, and water is the pure liquid.", "stand_ins": "So it searched again, with a closed-shell element standing in for the centre, for the outer waters of [Ti(OH)₄(H₂O)₂], and for the outer waters of [Ti(NH₂O)(OH)₃(H₂O)]. DFT relaxed both results with the real element, and the second was taken if it was clearly lower or a new form.", "energies": "Final energies are single points by PySCF, in the def2-TZVPD basis with density fitting, in SMD's continuum of water at 25 °C, with SMD18's radii for Br and I and at least 2 Å for each metal. Elements past Kr have def2's scalar-relativistic core potentials, and there is no other relativity, no spin–orbit coupling and no counterpoise correction. The second continuum is C-PCM, with 1.2 times the van der Waals radii (1.32 Å for H, and at least 2.4 Å for metals) and no surface tensions. The values in a vacuum are on the same structures. There most ions with two or more negative charges don't bind their last electrons, which only the basis holds in. CCSD(T) is a composite estimate of its basis limit in a vacuum, with ωB97M-V's solvation energy added: Hartree–Fock in quadruple zeta, MP2's correlation extrapolated from triple and quadruple zeta (both by PySCF), and Psi4's DLPNO-CCSD(T) less its local MP2 in triple zeta, with its normal cut-offs, but for a tight one on pairs and looser ones on triples. The bases are jun-cc-pV(n+d)Z for H, B to F and Al to Cl, cc-pwCVnZ for the d block, and aug-cc-pwCVnZ less its highest diffuse shell for the heavier p block, with core potentials from Cu on. The d block's outer cores and the heavier p block's d shells are correlated, and other cores are frozen. On 14 small reactions of ours, the local approximation was 0.014 eV (0.6% of their mean size) from canonical CCSD(T) on average, and at most 0.04 eV (3%), and bound every complex a little too weakly. The local approximation can err more for a metal's oxo ions than for other species. On seven such reactions it was within 0.04 eV of canonical CCSD(T) for four, and off by 1.0, 2.2 and 2.3 powers of ten for the rest, the last being for HMnO₄'s pKa with no outer waters, which it puts at −2.0 against the canonical −4.3 (about 50% off).", "water": "With outer waters, a water molecule's chemical potential is the step from (H₂O)₁₂ to (H₂O)₁₃, by the means of about 16 searches of each. Without them, it's that of one molecule in the continuum, at 55.34 mol/L.", "properties": "Charges, spins and Wiberg's bond orders are of ωB97M-V's orbitals in SMD, in intrinsic atomic orbitals that are built on the free atoms' Hartree–Fock orbitals. The frontier levels are that calculation's too, where the lowest empty one is often a diffuse state, and the dipole is about the centre of mass.", "tests": "Of 464 species that were searched again with twice the starts, 13 came out over 14 kJ/mol lower with outer waters, which is 2.5 powers of ten in a constant, and 13 as much higher. The largest fall was 25 kJ/mol. Of 925 searches of outer waters on ions that had several, 1 ended over 25 kJ/mol above their middle one, or the lower of two. Such a stray is left out, but wouldn't be noticed in a complex with a ligand, which nearly always has only one. In 189 reactions with no outer waters, ωB97M-V/def2-QZVPPD was 2.9 kJ/mol from the main method on average (4.2% of their free energies' mean size). In 189 reactions with no outer waters, ωB97M-V by Psi4 was 0.9 kJ/mol from the main method on average (1.3% of their free energies' mean size).", "runs": "The runs below include those on rival forms, whose warnings needn't apply to the forms that are used."}, "results": [{"model": "with 12 outer waters", "equation": "[Ti(OH)₄(H₂O)₂] + NH₂OH ⇌ [Ti(NH₂O)(OH)₃(H₂O)] + 2 H₂O", "known_error": "We found too few measured constants of this sort to check it. As a rough guide, this is the check of our binding constants. Against 553 binding constants that were measured, or follow from measured constants, ωB97M-V's values with 12 outer waters were 2.5 powers of ten off on average (50% of their mean size), with a mean error of +1.8.", "scatter": "Independent searches of one solute's outer waters scatter by about 6 kJ/mol, which here is a standard deviation of about 1.4 in the value.", "log₁₀ K of exchange": {"ωB97M-V": 5.9, "PBE0-D3(BJ)": 7.5, "r²SCAN-D4": 6.1, "CCSD(T)": 6.5}, "agreement": "The 4 methods agree in sign, and span 1.6, or 27% of ωB97M-V's value. They share the structures and the model of the water, whose errors aren't in that spread."}, {"model": "with no outer waters", "equation": "[Ti(OH)₄(H₂O)₂] + NH₂OH ⇌ [Ti(NH₂O)(OH)₃(H₂O)] + 2 H₂O", "known_error": "We found too few measured constants of this sort to check it. As a rough guide, this is the check of our binding constants. Against 553 binding constants that were measured, or follow from measured constants, ωB97M-V's values with no outer waters were 9.3 powers of ten off on average (185% of their mean size), with a mean error of +9.3.", "log₁₀ K of exchange": {"ωB97M-V": 7.5, "PBE0-D3(BJ)": 9.0, "r²SCAN-D4": 8.3, "LC-ωPBE-D3(BJ)": 9.1, "CCSD(T)": 8.1}, "agreement": "The 5 methods agree in sign, and span 1.6, or 21% of ωB97M-V's value. They share the structures and the model of the water, whose errors aren't in that spread.", "in_another_continuum": {"ωB97M-V in C-PCM": 7.3}}], "free_energy's_parts_kJ_per_mol": {"ωB97M-V energy in a vacuum": -32.6, "ωB97M-V SMD solvation": 4.8, "B3LYP-D4 nuclear motion, with spin and symmetry": -15.0, "total with no outer waters": -42.8, "ωB97M-V change to the model with outer waters": 9.1, "total with 12 outer waters": -33.7}, "species": [{"species": "[Ti(OH)₄(H₂O)₂]", "spin": "singlet", "coordination_number": 6, "shape": "distorted octahedral", "opposite_each_other": ["H₂O and OH", "H₂O and OH", "OH and OH"], "bonds_to_the_centre": [{"donor": "OH", "B3LYP-D4_lengths_Å": [1.843, 1.851, 1.873, 1.9], "ωB97M-V_bond_orders": [0.96, 0.92, 0.86, 0.77]}, {"donor": "H₂O", "B3LYP-D4_lengths_Å": [2.32, 2.424], "ωB97M-V_bond_orders": [0.22, 0.17]}], "ωB97M-V_charges_e": {"Ti": 1.49, "OH, on average": -0.43, "H₂O, on average": 0.12}, "most_positive_proton": {"on": "O", "ωB97M-V_charge_e": 0.427, "B3LYP-D4_bond_length_Å": 0.97}, "ωB97M-V_levels_eV": {"highest filled": -10.737, "lowest empty": 0.595}, "ωB97M-V_dipole_D": 10.85, "ωB97M-V_SMD_solvation_energy_kJ_per_mol": -156.3, "CCSD_T1_diagnostic": 0.0224, "B3LYP-D4_zero_point_energy_kJ_per_mol": 260.5, "symmetry_number": 2, "searched": {"relaxations by the learned potential": 264, "constitutions ranked by DFT": 17, "forms that DFT began to relax": 7}, "other_forms": [{"form": "[Ti(OH)₄]", "spin": "singlet", "shape": "tetrahedral", "donors": {"OH": 4}, "free_energy_above_it_with_no_outer_waters_kJ_per_mol": {"ωB97M-V": -23.2, "PBE0-D3(BJ)": -31.7, "r²SCAN-D4": -17.3, "LC-ωPBE-D3(BJ)": -33.4}}, {"form": "[Ti(OH)₄(H₂O)]", "spin": "singlet", "shape": "trigonal bipyramidal", "donors": {"OH": 4, "H₂O": 1}, "free_energy_above_it_with_no_outer_waters_kJ_per_mol": {"ωB97M-V": -15.1, "PBE0-D3(BJ)": -18.9, "r²SCAN-D4": -11.7, "LC-ωPBE-D3(BJ)": -19.8}}], "forms_compared_with_outer_waters": {"about": "Each is from its own search, and as DFT left it. Their free energies are by ωB97M-V and the learned potential's vibrations, and are unsure by about 10 kJ/mol. ", "forms": [{"form": "[Ti(OH)₄(H₂O)₂]", "spin": "singlet", "shape": "octahedral", "donors": {"OH": 4, "H₂O": 2}, "free_energy_kJ_per_mol": 0}, {"form": "[Ti(OH)₄(H₂O)]", "spin": "singlet", "shape": "trigonal bipyramidal", "donors": {"OH": 4, "H₂O": 1}, "free_energy_kJ_per_mol": 0}, {"form": "[Ti(OH)₄]", "spin": "singlet", "shape": "tetrahedral", "donors": {"OH": 4}, "free_energy_kJ_per_mol": 4}]}, "its_clusters_with_outer_waters": [{"hydrogen_bonds_given_to_the_outer_waters": 8, "hydrogen_bonds_taken_from_them": 6, "ωB97M-V_charge_on_them_e": 0.03, "B3LYP-D4_bonds_to_the_centre_Å": {"OH": [1.845, 1.846, 1.859, 1.969], "H₂O": [2.232, 2.536]}, "ωB97M-V_chemical_potential_less_that_with_no_outer_waters_kJ_per_mol": 7.1}, {"hydrogen_bonds_given_to_the_outer_waters": 6, "hydrogen_bonds_taken_from_them": 6, "ωB97M-V_charge_on_them_e": 0.01, "B3LYP-D4_bonds_to_the_centre_Å": {"OH": [1.823, 1.834, 1.872, 1.958], "H₂O": [2.372, 2.415]}, "ωB97M-V_chemical_potential_less_that_with_no_outer_waters_kJ_per_mol": -1.8}]}, {"species": "NH₂OH", "spin": "singlet", "the_ligands'_movable_protons_are_on": {"O on N": 1}, "most_positive_proton": {"on": "O", "ωB97M-V_charge_e": 0.421, "B3LYP-D4_bond_length_Å": 0.969}, "ωB97M-V_most_negative_donor's_charge_e": -0.55, "ωB97M-V_levels_eV": {"highest filled": -10.035, "lowest empty": 1.509}, "ωB97M-V_dipole_D": 0.78, "ωB97M-V_SMD_solvation_energy_kJ_per_mol": -21.9, "CCSD_T1_diagnostic": 0.0104, "B3LYP-D4_zero_point_energy_kJ_per_mol": 104.1, "symmetry_number": 1, "searched": {"relaxations by the learned potential": 132, "constitutions ranked by DFT": 2, "forms that DFT began to relax": 3}, "its_clusters_with_outer_waters": [{"hydrogen_bonds_given_to_the_outer_waters": 2, "hydrogen_bonds_taken_from_them": 2, "ωB97M-V_charge_on_them_e": -0.06, "ωB97M-V_chemical_potential_less_that_with_no_outer_waters_kJ_per_mol": 6.5}, {"hydrogen_bonds_given_to_the_outer_waters": 2, "hydrogen_bonds_taken_from_them": 2, "ωB97M-V_charge_on_them_e": -0.05, "ωB97M-V_chemical_potential_less_that_with_no_outer_waters_kJ_per_mol": 9.8}, {"hydrogen_bonds_given_to_the_outer_waters": 1, "hydrogen_bonds_taken_from_them": 2, "ωB97M-V_charge_on_them_e": -0.06, "ωB97M-V_chemical_potential_less_that_with_no_outer_waters_kJ_per_mol": 15.2}]}, {"species": "[Ti(NH₂O)(OH)₃(H₂O)]", "spin": "singlet", "coordination_number": 6, "shape": "irregular, and nearest to octahedral", "opposite_each_other": ["H₂O and OH"], "bonds_to_the_centre": [{"donor": "O on N of NH₂O", "B3LYP-D4_lengths_Å": [1.905], "ωB97M-V_bond_orders": [0.73]}, {"donor": "amine N of NH₂O", "B3LYP-D4_lengths_Å": [2.111], "ωB97M-V_bond_orders": [0.39]}, {"donor": "OH", "B3LYP-D4_lengths_Å": [1.836, 1.858, 1.86], "ωB97M-V_bond_orders": [0.97, 0.88, 0.87]}, {"donor": "H₂O", "B3LYP-D4_lengths_Å": [2.581], "ωB97M-V_bond_orders": [0.13]}], "ωB97M-V_charges_e": {"Ti": 1.45, "NH₂O": -0.27, "OH, on average": -0.42, "H₂O": 0.08}, "most_positive_proton": {"on": "O", "ωB97M-V_charge_e": 0.42, "B3LYP-D4_bond_length_Å": 0.97}, "ωB97M-V_levels_eV": {"highest filled": -10.234, "lowest empty": 0.691}, "ωB97M-V_dipole_D": 7.92, "ωB97M-V_SMD_solvation_energy_kJ_per_mol": -111.8, "CCSD_T1_diagnostic": 0.023, "B3LYP-D4_zero_point_energy_kJ_per_mol": 243.9, "symmetry_number": 0.5, "searched": {"relaxations by the learned potential": 528, "constitutions ranked by DFT": 86, "forms that DFT began to relax": 15}, "other_forms": [{"form": "[Ti(NH₂O)(OH)₃]", "spin": "singlet", "shape": "trigonal bipyramidal", "donors": {"amine N of NH₂O": 1, "O on N of NH₂O": 1, "OH": 3}, "free_energy_above_it_with_no_outer_waters_kJ_per_mol": {"ωB97M-V": -8.1, "PBE0-D3(BJ)": -11.6, "r²SCAN-D4": -5.8, "LC-ωPBE-D3(BJ)": -12.7}}, {"form": "[Ti(NH₂O)(OH)₃(H₂O)₂]", "spin": "singlet", "shape": "pentagonal bipyramidal", "donors": {"amine N of NH₂O": 1, "O on N of NH₂O": 1, "H₂O": 2, "OH": 3}, "free_energy_above_it_with_no_outer_waters_kJ_per_mol": {"ωB97M-V": 18.6, "PBE0-D3(BJ)": 23.8, "r²SCAN-D4": 15.0, "LC-ωPBE-D3(BJ)": 24.3}}], "B3LYP-D4_harmonic_wavenumbers_cm⁻¹": "88 93 128 130 162 167 187 198 222 228 251 256 296 338 392 419 504 527 557 581 586 644 672 683 953 1094 1247 1570 1578 3448 3552 3764 3790 3805 3821 3842", "B3LYP-D4_atoms_Å": "Ti 0.000 0.000 0.000; N 0.205 1.377 -1.587; O 0.631 1.772 -0.304; H 0.988 1.368 -2.246; H -0.554 1.980 -1.920; O -0.310 -1.519 -1.028; O 0.867 -0.516 1.560; O -1.689 0.395 0.602; O 2.354 -0.403 -0.978; H -0.203 -1.569 -1.989; H 1.817 -0.703 1.610; H -2.428 -0.221 0.472; H 2.553 -1.352 -0.940; H 3.045 0.016 -0.442", "forms_compared_with_outer_waters": {"about": "Each is from its own search, and as DFT left it. Their free energies are by ωB97M-V and the learned potential's vibrations, and are unsure by about 10 kJ/mol. ", "forms": [{"form": "[Ti(NH₂O)(OH)₃(H₂O)]", "spin": "singlet", "shape": "octahedral", "donors": {"amine N of NH₂O": 1, "O on N of NH₂O": 1, "OH": 3, "H₂O": 1}, "free_energy_kJ_per_mol": 0}, {"form": "[Ti(NH₂O)(OH)₃]", "spin": "singlet", "shape": "trigonal bipyramidal", "donors": {"amine N of NH₂O": 1, "O on N of NH₂O": 1, "OH": 3}, "free_energy_kJ_per_mol": 9}, {"form": "[Ti(NH₂O)(OH)₃(H₂O)₂]", "spin": "singlet", "shape": "pentagonal bipyramidal", "donors": {"amine N of NH₂O": 1, "O on N of NH₂O": 1, "H₂O": 2, "OH": 3}, "free_energy_kJ_per_mol": 17}]}, "its_clusters_with_outer_waters": [{"hydrogen_bonds_given_to_the_outer_waters": 7, "hydrogen_bonds_taken_from_them": 5, "ωB97M-V_charge_on_them_e": 0.05, "B3LYP-D4_bonds_to_the_centre_Å": {"O on N of NH₂O": [1.917], "amine N of NH₂O": [2.095], "OH": [1.825, 1.858, 1.867], "H₂O": [2.696]}, "ωB97M-V_chemical_potential_less_that_with_no_outer_waters_kJ_per_mol": 4.2}], "the_first_cluster's_B3LYP-D4_atoms_Å": "Ti 0.000 0.000 0.000; N 0.308 0.939 -1.848; O 0.763 1.613 -0.701; H 1.081 0.704 -2.476; H -0.427 1.485 -2.321; O -0.298 -1.720 -0.636; O 0.865 -0.027 1.654; O -1.692 0.556 0.398; O 2.486 -0.756 -0.721; H -0.267 -1.911 -1.607; H 1.786 0.310 1.705; H -2.474 0.114 -0.042; H 2.592 -1.655 -0.321; H 3.010 -0.155 -0.151; O -2.133 3.228 -0.214; H -1.964 2.308 0.097; H -1.349 3.746 0.081; O 1.059 -2.609 2.531; H 0.965 -1.651 2.295; H 1.468 -2.618 3.409; O 2.486 3.423 0.169; H 3.060 3.875 -0.467; H 1.935 2.796 -0.362; O -2.509 -0.187 -3.390; H -2.377 0.784 -3.267; H -3.096 -0.272 -4.156; O 3.445 1.024 1.237; H 3.274 1.952 0.956; H 4.251 1.046 1.774; O -2.023 2.464 -2.811; H -2.095 2.850 -1.897; H -1.964 3.213 -3.422; O 2.234 -0.833 -3.421; H 2.500 -0.863 -2.468; H 3.005 -1.132 -3.926; O -0.322 -1.986 -3.362; H -1.000 -1.285 -3.476; H 0.549 -1.560 -3.522; O 0.039 4.748 0.723; H 0.933 4.381 0.540; H 0.053 5.639 0.342; O -3.694 -0.701 -0.898; H -3.427 -1.607 -0.619; H -3.339 -0.598 -1.810; O -2.554 -3.028 0.093; H -2.595 -3.839 -0.434; H -1.679 -2.615 -0.135; O 2.725 -3.235 0.450; H 2.130 -3.101 1.230; H 2.280 -3.905 -0.092"}], "run_times": ["a search by a learned potential (OrbMol-v2, with a cheap continuum), with single points by B3LYP-D4 in C-PCM water in PySCF, 4 runs (3 to 18 atoms): 18 to 305 s each on 8 vCPUs (AMD EPYC).", "relaxation of the likeliest forms by B3LYP-D4 in C-PCM water, in PySCF, 5 runs (15 to 20 atoms): 50 to 381 s each on 8 vCPUs (AMD EPYC, Intel Xeon).", "a search by a learned potential (OrbMol-v2, with a cheap continuum), with single points and forces by B3LYP-D4 in C-PCM water in PySCF, 3 runs (17 to 20 atoms): 146 to 445 s each on 8 vCPUs (AMD EPYC, Intel Xeon).", "relaxation of the likeliest forms by B3LYP-D4 in C-PCM water, in PySCF, 2 runs (3 to 5 atoms): 17 to 33 s each on 4 vCPUs (AMD EPYC).", "vibrations by B3LYP-D4 in C-PCM water, in PySCF, 5 runs (3 to 12 atoms): 5 to 366 s each on 4 vCPUs (AMD EPYC).", "def2-TZVPD single points in PySCF, in four functionals in SMD water, and in ωB97M-V also in C-PCM and a vacuum, 17 runs (3 to 17 atoms): 11 to 615 s each on 4 vCPUs (AMD EPYC, Intel Xeon).", "vibrations by B3LYP-D4 in C-PCM water, in PySCF, 3 runs (14 to 17 atoms): 170 to 216 s each on 16 vCPUs (AMD EPYC).", "a search for forms with more bound waters by a learned potential (OrbMol-v2, with a cheap continuum), with single points by B3LYP-D4 in C-PCM water in PySCF, 2 runs (17 to 18 atoms): 64 to 66 s each on 8 vCPUs (AMD EPYC, Intel Xeon).", "a search of outer waters by a learned potential (OrbMol-v2, with a cheap continuum), 14 runs (41 to 53 atoms): 400 to 985 s each on 32 vCPUs (AMD EPYC, Intel Xeon).", "relaxation with outer waters by B3LYP-D4 in C-PCM water, in PySCF, 25 runs (41 to 53 atoms): 397 to 1,223 s each on 16 vCPUs (AMD EPYC, Intel Xeon).", "a search of outer waters by a learned potential (OrbMol-v2, with a cheap continuum), with a closed-shell stand-in for the centre, 11 runs (45 to 53 atoms): 612 to 1,769 s each on 32 vCPUs (AMD EPYC, Intel Xeon).", "def2-TZVPD single points in PySCF, in three functionals in SMD water, 11 runs (45 to 53 atoms): 791 to 1,508 s each on 16 vCPUs (AMD EPYC, Intel Xeon).", "vibrations with outer waters by B3LYP-D4 in C-PCM water, in PySCF, 9 runs (41 to 51 atoms): 809 to 2,056 s each on 32 vCPUs (AMD EPYC, Intel Xeon).", "def2-TZVPD single points in PySCF, in three functionals in SMD water, 3 runs (41 atoms): 702 to 901 s each on 8 vCPUs (AMD EPYC, Intel Xeon)."]}